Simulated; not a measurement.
{"formula": "Ag3Br2F", "space_group": "Cmc2_1", "property": "electric field gradients and quadrupole couplings", "method": {"name": "r²SCAN", "program": "dft", "known_error": "In our tests on 74 crystals, 83 quadrupole couplings of various elements lay typically 10% from the measured ones, and within 25% four times in five, though small ones can be far off."}, "notes": ["The gradients are for atoms at rest. Vzz is the tensor's principal value of largest size. A coupling is the size of eQVzz/h, for the isotope's tabulated quadrupole moment Q (Stone, IAEA, INDC(NDS)-0833, 2021). A site's number counts its element's sites in the structure's order.", "The remaining notes are on the crystal's structure and ground state.", "r²SCAN puts Cu's and Ag's filled d levels too high, so such a compound's gap is typically 1 to 2 eV too narrow, and can close."], "caution": "Some of these results are doubtful; see the notes after them.", "structure": {"cell": {"a": 12.235, "b": 7.003, "c": 6.048}, "sites": [["Ag", "4a", 0, 0.0604, 0], ["Ag", "8b", 0.143, 0.4726, 0.3816], ["Br", "8b", 0.161, 0.1752, 0.6735], ["F", "4a", 0, 0.3752, 0.1254]], "relaxed_in": "r²SCAN", "starting_structure": "a calculated one from the Alexandria database"}, "values": {"sites": {"Ag1": {"Vzz_1e21_V_per_m2": 5.21, "asymmetry": 0.61}, "Ag2": {"Vzz_1e21_V_per_m2": -3.45, "asymmetry": 0.88}, "Br": {"Vzz_1e21_V_per_m2": -7.24, "asymmetry": 0.95, "Vzz_axis": "at 62° to its shortest bond (to Ag)", "isotope": "79Br", "quadrupole_coupling_size_MHz": 54.1, "highest_NQR_line_MHz": 30.8}, "F": {"Vzz_1e21_V_per_m2": -1.59, "asymmetry": 0.13}}}, "ground_state": {"method": "r²SCAN", "program": "dft", "energy_above_hull_meV_per_atom": 10, "magnetic_order": "none"}, "notes_on_the_results": {"notes": ["By Löwdin's projections, Br's p orbital along the axis of Vzz holds 1.87 electrons, and the two across it 1.82 each on average. These counts move charge from anions to cations, so they compare only between sites with like neighbours, and to about 0.03 electron. In our tests an imbalance of under 0.2 electron followed the gradient poorly.", "Where the asymmetry is near 1, Vzz's sign and axis say little."]}, "run_times": {"this_property": ["r²SCAN single point with electric field gradients (12 atoms, 144 k-points): 33 s on 4 vCPUs (Intel Xeon).", "r²SCAN single point (12 atoms, 144 k-points): 49 s on 4 vCPUs (Intel Xeon).", "Together these used 5.5 vCPU-minutes."]}}